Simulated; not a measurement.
{"formula": "NaCr3Se3", "space_group": "P6_3/m", "property": "band gap", "method": {"name": "HSE06, without phonons or spin–orbit coupling", "program": "dft", "known_error": "In our tests on 44 magnetic insulators of 3d metals, HSE06 missed the measured gap, mostly an edge of absorption, by 0.7 eV on average, and was usually too wide."}, "notes": ["HSE06 can open a false gap in a magnetic chalcogenide, pnictide or intermetallic compound of V, Cr, Fe, Co or Ni that is really a metal, or make a real gap far too wide: in one of our tests three times the measured one.", "The remaining notes are on the crystal's structure and ground state.", "r²SCAN can choose the wrong magnetic order, or give one to a crystal that really has none.", "r²SCAN puts the magnetic metals Cr, Fe and Co too low in energy beside many of their compounds, so this crystal's energy above the hull may be too high."], "values": {"band_gap_eV": 1.54, "gap_type": "direct", "valence_top_at": "M", "conduction_bottom_at": "M", "least_direct_gap_eV": 1.54}, "structure": {"cell": {"a": 8.658, "c": 4.494}, "sites": [["Na", "2c", "1/3", "2/3", 0.25], ["Cr", "6h", 0.0496, 0.2194, 0.25], ["Se", "6h", 0.3716, 0.2888, 0.25]], "relaxed_in": "r²SCAN", "starting_structure": "a guess, made by putting other elements into another crystal's structure, and relaxing or resizing it with learned potentials"}, "ground_state": {"method": "r²SCAN", "program": "dft", "energy_above_hull_meV_per_atom": 78, "band_gap_eV": 0.81, "magnetic_order": "antiferromagnetic"}, "notes_on_the_results": {"notes": ["The valence bands are as high at K, to within 0.01 eV."]}, "run_times": {"this_property": ["HSE06 single point with band energies (14 atoms, 45 k-points, bands at 2 k-points, spin-polarised): 1.9 min on 16 vCPUs (Intel Xeon)."]}}